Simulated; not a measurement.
{"material": "amorphous Si₀.₉Ga₀.₁O₁.₄₂N₀.₃₅ on Ga₂AsSb", "family": "amorphous insulators on silicon, germanium and other cubic channels", "design": {"channel": "Ga2AsSb", "host": "Si", "guest": "Ga", "share": 0.1, "nitrogen": 0.2}, "what": "one cell of amorphous Si₀.₉Ga₀.₁O₁.₄₂N₀.₃₅", "formula": "Ga4N16O60Si39", "method": "Quenched from the melt with the learned potential PET-MAD, which also gave the vibrations, and relaxed with its cell in r²SCAN (our DFT code). The gap with vibrations is from one snapshot, so its difference from the gap at rest is noisy. A gap is at Γ. It passes over one filled level for every 20 anions, and up to as many empty ones that are spread over fewer than ten atoms. The optical permittivity is from r²SCAN in VASP.", "check_against_measurements": {"summary": "This method failed its check, against internal photoemission from one group on 12 channels and photoemission from seven groups on silicon. Between channels, a change in the insulator's conduction edge over the channel's valence edge was 0.68 eV off (root mean square), where 0.5 was allowed and predicting no change gives 0.70. A change of insulator was 0.69 eV off for electrons, against 0.64, and 0.87 for holes, against 0.92. Without silica, both were about twice as far off as predicting no change. Against internal photoemission, the conduction edges of insulators other than silica lay 0.5 eV too low on silicon, on average, and 0.5 eV too high on germanium. Barriers for holes were 0.7 eV too high on average, and Al₂O₃'s and HfO₂'s on silicon 0.9 to 2.3 eV too high. Nine of the alloy channels weren't compared, SiGe among them. The channel's gap, which the barrier for electrons subtracts, is unchecked, as are the density, the permittivity and the bonds.", "properties": {}}, "caveats": ["By our own rule, a cell is partly crystallised if its cations' strongest Bragg peak is over half a perfect crystal's. Glassy ones have 0.15 to 0.4 of it, and some lie between.", "The hybrid's gaps of these glasses can miss those of real films by about 2 eV either way. Silica's is 9.9 eV against a measured 8.9 (Afanas'ev and Stesmans, 2000)."], "quench_ps": 13.8, "partly_crystallised": false, "density_g_cm3": 2.716, "optical_permittivity_zz": 2.63, "gap_ev": {"r2scan": 4.391, "hse06": 5.435, "dielectric_dependent_pbe0": 7.455, "dielectric_dependent_pbe0_with_vibrations": 7.19}, "cations": {"Ga": {"anions_around": 4.25, "median_bond_angstrom": 1.844}, "Si": {"anions_around": 4.026, "median_bond_angstrom": 1.645}}, "largest_force_left_ev_angstrom": 0.055, "structure_from_learned_potential": {"lattice_angstrom": [[11.615, 0.0, 0.0], [0.0, 11.615, 0.0], [0.0, 0.0, 11.615]], "sites_fractional": [["O", 0.8498, 0.831, 0.5798], ["O", 0.3135, 0.0693, 0.741], ["O", 0.7708, 0.6379, 0.4777], ["O", 0.5597, 0.0791, 0.8747], ["Si", 0.1666, 0.8292, 0.7286], ["Si", 0.0605, 0.607, 0.6964], ["Si", 0.6857, 0.5318, 0.5197], ["Si", 0.6708, 0.9257, 0.2063], ["O", 0.3317, 0.468, 0.557], ["O", 0.1709, 0.6964, 0.6809], ["O", 0.8474, 0.589, 0.7858], ["Si", 0.7647, 0.8237, 0.8649], ["O", 0.5315, 0.6305, 0.3115], ["N", 0.8731, 0.2003, 0.1846], ["Si", 0.1086, 0.3584, 0.7415], ["Si", 0.2714, 0.8385, 0.2961], ["Si", 0.4846, 0.5105, 0.3629], ["O", 0.4065, 0.5617, 0.1391], ["O", 0.1851, 0.6309, 0.4705], ["Si", 0.3952, 0.2853, 0.0244], ["O", 0.5257, 0.0342, 0.4087], ["Si", 0.8226, 0.3101, 0.4747], ["O", 0.6826, 0.7277, 0.803], ["Si", 0.7224, 0.4873, 0.0173], ["O", 0.4907, 0.7711, 0.1168], ["O", 0.3867, 0.1787, 0.3111], ["Si", 0.9152, 0.6214, 0.9039], ["O", 0.149, 0.898, 0.0634], ["O", 0.4897, 0.3847, 0.3039], ["O", 0.0638, 0.184, 0.4622], ["O", 0.1791, 0.5153, 0.184], ["O", 0.9684, 0.6422, 0.5971], ["O", 0.6397, 0.5779, 0.0945], ["Si", 0.8428, 0.0985, 0.2921], ["O", 0.3342, 0.5316, 0.3462], ["O", 0.9498, 0.7664, 0.3973], ["N", 0.1457, 0.0423, 0.9112], ["O", 0.465, 0.0128, 0.6235], ["O", 0.1389, 0.8739, 0.3273], ["Si", 0.4353, 0.9032, 0.1115], ["Si", 0.6282, 0.0283, 0.9782], ["Si", 0.9121, 0.9192, 0.6681], ["O", 0.5685, 0.9771, 0.1082], ["Si", 0.5042, 0.5031, 0.8787], ["N", 0.8157, 0.1719, 0.416], ["O", 0.4126, 0.6756, 0.6086], ["O", 0.7212, 0.043, 0.2563], ["O", 0.9752, 0.7997, 0.1794], ["Si", 0.0682, 0.0098, 0.031], ["N", 0.3737, 0.9315, 0.9912], ["Si", 0.2936, 0.0177, 0.6068], ["Si", 0.7103, 0.5902, 0.7819], ["Si", 0.1688, 0.3753, 0.1607], ["N", 0.539, 0.5185, 0.4987], ["N", 0.877, 0.5067, 0.9946], ["O", 0.1643, 0.3967, 0.4435], ["O", 0.4971, 0.2473, 0.1182], ["O", 0.798, 0.2534, 0.6037], ["Si", 0.4202, 0.2858, 0.2296], ["Ga", 0.2845, 0.7324, 0.5446], ["O", 0.574, 0.8397, 0.5222], ["Si", 0.9597, 0.3803, 0.9665], ["O", 0.018, 0.3915, 0.8426], ["Si", 0.2934, 0.5882, 0.2128], ["O", 0.156, 0.0561, 0.6132], ["O", 0.4608, 0.257, 0.7179], ["N", 0.6547, 0.4995, 0.8834], ["O", 0.7677, 0.8561, 0.139], ["O", 0.7111, 0.1265, 0.0301], ["Si", 0.7847, 0.2373, 0.0675], ["O", 0.3501, 0.7948, 0.4091], ["N", 0.8643, 0.7514, 0.9563], ["N", 0.4456, 0.4864, 0.7442], ["Si", 0.567, 0.9773, 0.5305], ["Si", 0.5103, 0.6393, 0.079], ["O", 0.0404, 0.6286, 0.8367], ["O", 0.1069, 0.4791, 0.6682], ["Ga", 0.4677, 0.1082, 0.7584], ["O", 0.2649, 0.7228, 0.2165], ["O", 0.219, 0.8305, 0.8528], ["N", 0.4343, 0.3834, 0.9257], ["O", 0.6074, 0.8488, 0.2941], ["O", 0.6862, 0.9088, 0.9396], ["Si", 0.9991, 0.8598, 0.3045], ["Si", 0.2406, 0.5065, 0.4621], ["O", 0.9442, 0.3694, 0.4409], ["Si", 0.3854, 0.3529, 0.7846], ["Ga", 0.5224, 0.7676, 0.3932], ["Si", 0.0165, 0.2291, 0.1587], ["Si", 0.0652, 0.3096, 0.4033], ["O", 0.0391, 0.8746, 0.7059], ["N", 0.0947, 0.2952, 0.2639], ["N", 0.3666, 0.9427, 0.2458], ["Si", 0.3972, 0.0471, 0.3549], ["Si", 0.8901, 0.8392, 0.0753], ["O", 0.9343, 0.9877, 0.3094], ["N", 0.0614, 0.3377, 0.0633], ["Si", 0.8848, 0.7155, 0.5108], ["N", 0.922, 0.0547, 0.6093], ["N", 0.3065, 0.3285, 0.1417], ["O", 0.8314, 0.9116, 0.7802], ["O", 0.7332, 0.4151, 0.4599], ["O", 0.6861, 0.0392, 0.5746], ["Ga", 0.2288, 0.1632, 0.8511], ["Si", 0.7992, 0.1191, 0.5552], ["O", 0.9353, 0.9629, 0.025], ["O", 0.2621, 0.8751, 0.6287], ["O", 0.6787, 0.5425, 0.6575], ["Si", 0.0481, 0.1365, 0.5928], ["O", 0.3106, 0.032, 0.4656], ["O", 0.7148, 0.3603, 0.0806], ["Si", 0.4408, 0.5402, 0.6105], ["Si", 0.239, 0.9267, 0.9548], ["O", 0.3488, 0.1788, 0.9525], ["O", 0.0484, 0.2504, 0.6742], ["O", 0.0757, 0.1071, 0.1295], ["O", 0.8744, 0.2683, 0.9642], ["O", 0.4759, 0.6239, 0.9439], ["N", 0.2401, 0.3156, 0.7843]]}, "structure_after_r2scan": {"lattice_angstrom": [[11.536, 0.015, 0.045], [0.015, 11.44, -0.016], [0.045, -0.016, 11.852]], "sites_fractional": [["O", 0.8515, 0.8342, 0.5804], ["O", 0.3164, 0.0649, 0.7446], ["O", 0.7687, 0.6397, 0.4829], ["O", 0.5594, 0.0829, 0.8774], ["Si", 0.1695, 0.831, 0.727], ["Si", 0.0591, 0.6093, 0.6959], ["Si", 0.6843, 0.5307, 0.522], ["Si", 0.6669, 0.9267, 0.2034], ["O", 0.328, 0.4685, 0.561], ["O", 0.1718, 0.6969, 0.6785], ["O", 0.8505, 0.582, 0.7858], ["Si", 0.7645, 0.8231, 0.8632], ["O", 0.536, 0.6292, 0.3174], ["N", 0.8725, 0.1997, 0.1835], ["Si", 0.1084, 0.3585, 0.7439], ["Si", 0.2711, 0.8392, 0.2995], ["Si", 0.4882, 0.5082, 0.3671], ["O", 0.4092, 0.5597, 0.1432], ["O", 0.1855, 0.6335, 0.4704], ["Si", 0.3941, 0.286, 0.0253], ["O", 0.5258, 0.0383, 0.4092], ["Si", 0.8221, 0.3119, 0.4677], ["O", 0.6861, 0.7259, 0.7974], ["Si", 0.7229, 0.4871, 0.0138], ["O", 0.4897, 0.7712, 0.1195], ["O", 0.3875, 0.1815, 0.3096], ["Si", 0.9162, 0.6199, 0.9015], ["O", 0.1445, 0.8889, 0.0557], ["O", 0.4953, 0.3842, 0.3017], ["O", 0.0639, 0.186, 0.4656], ["O", 0.1792, 0.5152, 0.1933], ["O", 0.9683, 0.6434, 0.5969], ["O", 0.6401, 0.5783, 0.0908], ["Si", 0.8401, 0.0982, 0.2898], ["O", 0.3372, 0.5296, 0.3501], ["O", 0.9469, 0.7642, 0.3968], ["N", 0.1436, 0.04, 0.9119], ["O", 0.4637, 0.0166, 0.6202], ["O", 0.1358, 0.8726, 0.3257], ["Si", 0.4312, 0.9039, 0.1136], ["Si", 0.6253, 0.027, 0.9785], ["Si", 0.9127, 0.9215, 0.6694], ["O", 0.5655, 0.9786, 0.1071], ["Si", 0.5029, 0.5046, 0.8789], ["N", 0.8157, 0.1708, 0.4133], ["O", 0.4131, 0.6778, 0.6097], ["O", 0.7174, 0.0454, 0.2527], ["O", 0.97, 0.7962, 0.1791], ["Si", 0.066, 0.0061, 0.0289], ["N", 0.3714, 0.9319, 0.995], ["Si", 0.2989, 0.021, 0.6074], ["Si", 0.7126, 0.5854, 0.7795], ["Si", 0.1689, 0.3747, 0.1646], ["N", 0.5371, 0.515, 0.5025], ["N", 0.8776, 0.5058, 0.9925], ["O", 0.1657, 0.3967, 0.4404], ["O", 0.4983, 0.2475, 0.1156], ["O", 0.8001, 0.2584, 0.5958], ["Si", 0.4234, 0.2869, 0.2272], ["Ga", 0.2856, 0.7344, 0.5443], ["O", 0.5759, 0.8413, 0.5191], ["Si", 0.9631, 0.3787, 0.9696], ["O", 0.0235, 0.391, 0.8489], ["Si", 0.2967, 0.5858, 0.2188], ["O", 0.1618, 0.0655, 0.6169], ["O", 0.4639, 0.2562, 0.7213], ["N", 0.6548, 0.4989, 0.8826], ["O", 0.7622, 0.8538, 0.1355], ["O", 0.713, 0.1226, 0.0292], ["Si", 0.7865, 0.2346, 0.0667], ["O", 0.3503, 0.7969, 0.4106], ["N", 0.8622, 0.7506, 0.9545], ["N", 0.4447, 0.4883, 0.7462], ["Si", 0.5671, 0.9806, 0.5278], ["Si", 0.5094, 0.6388, 0.0785], ["O", 0.041, 0.6339, 0.8338], ["O", 0.1043, 0.4788, 0.6703], ["Ga", 0.4702, 0.1052, 0.76], ["O", 0.2682, 0.7219, 0.2219], ["O", 0.2253, 0.8299, 0.8473], ["N", 0.432, 0.3837, 0.9253], ["O", 0.6039, 0.8518, 0.2926], ["O", 0.6813, 0.9053, 0.9376], ["Si", 0.9955, 0.8561, 0.3024], ["Si", 0.2411, 0.5072, 0.4641], ["O", 0.9436, 0.3725, 0.4322], ["Si", 0.3855, 0.3523, 0.7864], ["Ga", 0.5231, 0.7693, 0.393], ["Si", 0.0175, 0.2263, 0.1593], ["Si", 0.066, 0.3091, 0.4006], ["O", 0.0409, 0.878, 0.7071], ["N", 0.0961, 0.2901, 0.2643], ["N", 0.3651, 0.9447, 0.248], ["Si", 0.3963, 0.0494, 0.3563], ["Si", 0.8868, 0.8364, 0.0748], ["O", 0.9307, 0.9857, 0.3075], ["N", 0.0621, 0.3393, 0.0685], ["Si", 0.8844, 0.7167, 0.5116], ["N", 0.923, 0.057, 0.6088], ["N", 0.3084, 0.3304, 0.1431], ["O", 0.8311, 0.9131, 0.7801], ["O", 0.7309, 0.4171, 0.4531], ["O", 0.6854, 0.0432, 0.5736], ["Ga", 0.2289, 0.1605, 0.8517], ["Si", 0.8009, 0.121, 0.5517], ["O", 0.9312, 0.9627, 0.0272], ["O", 0.2632, 0.8776, 0.627], ["O", 0.6816, 0.5353, 0.6578], ["Si", 0.0491, 0.1404, 0.5943], ["O", 0.3107, 0.0354, 0.4668], ["O", 0.7148, 0.3589, 0.0759], ["Si", 0.4389, 0.54, 0.6133], ["Si", 0.2382, 0.9225, 0.9527], ["O", 0.3436, 0.1793, 0.9563], ["O", 0.0439, 0.2538, 0.6762], ["O", 0.0767, 0.1028, 0.1277], ["O", 0.8799, 0.2632, 0.9668], ["O", 0.4727, 0.6249, 0.9469], ["N", 0.2405, 0.3134, 0.7832]]}, "run_times": ["r²SCAN and HSE06 on the channel's crystal in our DFT code (8 atoms): 91 s on 16 vCPUs (AMD EPYC).", "melt, quench and vibrations of the glass with PET-MAD, 6 runs (119 atoms): 2,761 to 3,071 s each on 4 vCPUs (AMD EPYC).", "r²SCAN relaxation of the glass in our DFT code, 5 runs (119 atoms): 201 to 391 s each on 16 vCPUs (Intel Xeon).", "levels of the glass in our DFT code, once with HSE06 and twice with dielectric-dependent PBE0, 5 runs (119 atoms): 186 to 902 s each on 16 vCPUs (AMD EPYC, Intel Xeon).", "r²SCAN relaxation of the glass in our DFT code, with no result: 1,004 s on 16 vCPUs (Intel Xeon).", "melt and quench of the insulator on the channel with PET-MAD, 10 runs (265 atoms): 810 to 1,502 s each on 16 vCPUs (AMD EPYC, Intel Xeon).", "r²SCAN relaxation of the stack in our DFT code, 10 runs (265 atoms): 335 to 1,090 s each on 16 vCPUs (AMD EPYC, Intel Xeon)."]}